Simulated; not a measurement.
{"formula": "YRhC2", "space_group": "Amm2", "property": "Bader charges", "method": {"name": "r²SCAN, with Bader's analysis of the density", "program": "our DFT code", "known_error": "In our tests on over 100 crystals, our DFT code's and VASP's mean charges of an element differed by 0.01 e in the median, and by about 0.3 e at most, in perchlorates, where our DFT code's match a calculation with all the electrons."}, "notes": ["A Bader charge is not an oxidation state: in a salt it's usually smaller, and in an alloy it also counts how the atoms share the space.", "Our own script averages the atoms' charges, and gives any maximum of the density on a bond between two like atoms of a non-metal or metalloid to those atoms.", "Electrons between the atoms, as in an electride, count as an atom's unless the density has a maximum there."], "structure": {"cell": {"a": 3.521, "b": 4.666, "c": 6.495}, "sites": [["Y", "2a", 0, 0, 0], ["Rh", "2b", 0.5, 0, 0.3758], ["C", "4e", 0.5, 0.144, 0.6872]], "relaxed_in": "r²SCAN", "starting_structure": "a calculated one from the Alexandria database"}, "values": {"mean_charges_e": {"Y": 1.91, "Rh": -0.27, "C": -0.82}, "mean_basin_volumes_Å3": {"Y": 13.6, "Rh": 17.9, "C": 10.9}}, "ground_state": {"method": "r²SCAN", "program": "our DFT code", "energy_above_hull_meV_per_atom": 13, "magnetic_order": "none"}, "run_times": {"this_property": ["Our DFT code, r²SCAN single point with Bader charges (4 atoms, 3,920 k-points): 19 s on 4 vCPUs (AMD EPYC)."]}}